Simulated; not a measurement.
{"material": "amorphous SiO₂/largely crystalline HfO₂ with an oxide layer of 75% Pm and 25% Mg", "family": "dipole layers between amorphous silica and largely crystalline hafnia", "design": {"dopant": "Pm", "codopant": "Mg", "share": 25}, "added_cations_1e14_per_cm2": {"Mg": 1.81, "Pm": 5.44}, "method": "Learned potentials made this structure. NEP89 quenched the two films, and PET-MAD relaxed them, and then, with every mass set to 25 u, melted the middle of the stack at 5000 K, held it at 3200 K for 4.5 ps, cooled it to 1400 K in 9 ps and then to 100 K, and relaxed it. r²SCAN in our DFT code at 500 eV (PAW, Γ point, dipole correction) then relaxed it for up to 12 steps, towards 0.12 eV/Å. Atoms tagged 0 stayed where the potentials put them, and those tagged 2 moved as one body. The undoped stacks' and crystalline oxides' values were calculated beforehand in our DFT code, with the same PAW files. A threshold shift is the vacuum step of a blank, which is the same stack with a layer of HfO₂, less this stack's. The learned potential is poor for open 4f shells, so it melted La in place of Pm, and only the DFT relaxation tells the two apart. There Pm is trivalent, with its 4f electrons held in the core, so their levels are left out of the gap.", "check_against_measurements": "This method missed its check: for six elements, differences between mean shifts were 0.32 V off, where 0.25 was allowed and predicting no change gives 0.44. That supports a large change's direction, and not its size. The other quantities are unchecked. No measured shift was compared for Pm.", "limits": "There is no silicon channel, gate metal or fixed charge, and the layer was put at the interface by hand. The potentials have no explicit long-range electrostatics. PET-MAD's energies favour large dipoles more than r²SCAN's do, so it probably exaggerates differences between layers. The slab's free faces can set its gap. The melt's height is fixed by an assumed volume for each oxide, which the added thickness mostly repeats.", "note": "This is one small glass. Its step scatters from glass to glass by 0.6 to 1.2 V, depending on the layer, so only the mean of many is a prediction. A state's shares are as our DFT code divides it among the atoms, and another division would give other shares.", "caution": "Some of these results are doubtful; see the notes after them.", "zero_of_the_shifts": "The blank only adds HfO₂ to HfO₂, which should shift nothing, yet its vacuum step lies 0.26 ± 0.05 V from that of the stack with no layer, for an unknown cause. So the zero of these shifts is unsure by about that much, and those from the blank were mostly more negative than the measured ones.", "threshold_shift_of_all_cells_V": {"mean": -0.619, "standard_error": 0.078, "cells": 128, "mean_from_the_stack_with_no_layer": -0.355}, "r2SCAN": {"vacuum_step_hafnia_less_silica_eV": 1.326, "slab_gap_eV": 2.562, "highest_filled_state_shares": {"O": 0.95, "Si": 0.0, "Hf": 0.04, "Pm": 0.01, "Mg": 0.0}, "lowest_empty_state_shares": {"O": 0.64, "Si": 0.32, "Hf": 0.0, "Pm": 0.0, "Mg": 0.03}, "threshold_shift_V": -2.743, "largest_force_left_eV_per_angstrom": 0.113, "dopants": {"Mg": {"effective_coordination_number": 3.46, "oxygen_bond_angstrom": 1.972, "share_of_its_oxygens_on_Si": 1.0, "share_of_its_oxygens_on_Hf": 0.0}, "Pm": {"effective_coordination_number": 5.17, "oxygen_bond_angstrom": 2.352, "share_of_its_oxygens_on_Si": 0.44, "share_of_its_oxygens_on_Hf": 0.74}}, "Si_O_Si_bridges": 40, "oxygens_on_one_Si": 16, "O_O_bonds": 0}, "structure_from_the_learned_potentials": {"cell_angstrom": [10.5, 10.5, 29.0], "elements": "O O O O O O Si O O O O O Si Si O O Si O O Si O O Si Si O O O Si O Si Si O O O O O Si O O O Si O O Si Si Si O Si Si Si Si Si O O Si Si O O O O O Si O O Si O O O O O O O Hf O Hf Hf O Hf Hf Hf O Hf O O O O O O O Hf Hf O Hf Hf O O O O Hf O O O Hf O O O O Hf O O O O O Hf O O O Hf Hf Hf O Hf O O O Hf Hf O O O O O O O O O O Hf Hf O O O Hf O O Pm O Pm O Pm Mg O O Mg O O O O Pm Pm O Pm O", "tags": "1101110100001111010000111111010101100110101000101111100111111001100000012111212122221221212121112122112121121112211121111222212211221222212111221111111111111111111", "positions_angstrom": [[9.151, 4.418, 9.794], [7.511, 8.086, 12.588], [5.738, 10.232, 6.247], [2.697, 10.28, 10.175], [1.35, 4.115, 10.738], [4.589, 1.651, 10.512], [6.43, 6.566, 7.475], [1.387, 8.788, 11.62], [1.25, 0.537, 7.36], [0.655, 1.933, 5.24], [3.642, 8.702, 6.685], [6.142, 5.999, 8.997], [7.159, 4.387, 12.968], [4.786, 6.372, 9.962], [10.06, 1.379, 9.037], [10.292, 1.484, 17.802], [0.728, 7.141, 7.876], [2.327, 2.09, 9.186], [9.621, 7.134, 5.329], [8.644, 1.46, 8.214], [10.139, 5.967, 7.634], [3.02, 0.403, 5.567], [6.112, 7.296, 12.672], [9.704, 0.785, 12.183], [3.874, 9.344, 15.527], [9.018, 2.194, 11.536], [8.195, 7.773, 10.047], [2.585, 4.809, 11.485], [0.461, 9.756, 5.134], [5.266, 9.059, 14.751], [0.999, 1.764, 8.397], [5.587, 4.018, 16.245], [2.16, 6.698, 7.224], [0.877, 7.008, 9.516], [7.206, 4.233, 11.237], [4.944, 6.432, 6.761], [1.363, 0.512, 5.744], [7.719, 2.363, 9.21], [9.033, 9.918, 11.612], [7.773, 0.113, 7.988], [3.545, 1.002, 9.538], [8.379, 9.39, 5.818], [6.387, 5.831, 13.307], [7.14, 9.61, 6.875], [4.124, 10.233, 6.624], [3.674, 7.267, 7.396], [9.729, 1.061, 13.768], [10.28, 2.947, 6.224], [0.923, 7.344, 11.204], [8.664, 8.332, 11.458], [2.012, 10.274, 11.651], [8.296, 3.211, 10.48], [7.034, 2.772, 18.133], [0.056, 8.493, 7.281], [9.87, 8.713, 5.828], [6.917, 0.517, 15.725], [0.746, 0.846, 11.654], [9.917, 7.269, 11.8], [3.873, 5.15, 10.465], [8.704, 4.476, 13.375], [6.086, 10.479, 14.394], [9.252, 5.818, 6.277], [8.962, 2.128, 6.762], [2.915, 3.973, 12.826], [6.98, 3.273, 16.557], [9.746, 4.379, 5.633], [3.961, 7.389, 8.991], [6.796, 8.162, 7.538], [7.65, 5.815, 6.683], [4.055, 0.388, 8.118], [0.745, 3.134, 7.54], [2.994, 0.096, 12.832], [5.204, 6.722, 22.336], [0.922, 2.467, 15.259], [3.779, 0.677, 16.722], [10.481, 0.816, 15.839], [5.203, 2.838, 23.809], [6.844, 7.542, 19.721], [3.453, 4.134, 23.439], [0.153, 7.837, 19.72], [1.704, 2.838, 23.811], [6.955, 9.385, 23.436], [10.454, 0.355, 22.05], [6.953, 2.884, 21.854], [5.393, 1.835, 20.206], [5.206, 8.09, 23.807], [5.203, 0.03, 23.861], [7.481, 8.479, 18.127], [3.452, 2.883, 21.854], [9.955, 5.349, 16.634], [3.454, 9.384, 23.436], [5.654, 9.346, 19.84], [6.951, 4.134, 23.439], [1.181, 0.274, 18.76], [6.798, 5.723, 18.824], [2.206, 4.166, 19.555], [3.454, 0.356, 22.047], [0.109, 9.209, 15.655], [8.702, 6.72, 22.337], [10.457, 8.134, 21.85], [4.871, 6.936, 20.21], [6.278, 8.23, 15.63], [10.454, 9.382, 23.438], [1.507, 1.738, 20.131], [3.455, 5.606, 22.05], [0.885, 5.306, 15.276], [10.032, 9.434, 18.586], [1.703, 6.72, 22.334], [0.156, 7.1, 17.683], [0.009, 4.182, 18.048], [8.357, 10.385, 16.172], [8.704, 8.089, 23.808], [8.703, 0.031, 23.866], [6.776, 3.842, 19.825], [3.362, 5.748, 17.153], [1.792, 0.083, 16.802], [10.454, 2.882, 21.857], [9.134, 8.546, 16.864], [10.186, 3.042, 19.631], [3.498, 2.609, 19.636], [1.571, 9.326, 20.108], [5.205, 1.471, 22.336], [3.455, 8.133, 21.852], [1.703, 5.28, 23.862], [5.203, 5.28, 23.863], [3.328, 5.756, 19.175], [1.703, 1.47, 22.338], [8.705, 2.839, 23.811], [8.79, 7.155, 20.247], [4.741, 4.29, 19.604], [8.7, 5.28, 23.865], [6.952, 5.606, 22.049], [1.756, 6.711, 20.219], [6.957, 8.135, 21.851], [1.703, 8.088, 23.806], [6.956, 0.358, 22.048], [1.704, 0.029, 23.864], [3.68, 8.964, 19.89], [10.452, 4.134, 23.44], [3.21, 7.98, 18.28], [5.841, 0.398, 16.954], [8.689, 4.216, 20.122], [8.706, 1.471, 22.34], [10.451, 5.606, 22.051], [5.536, 7.074, 11.17], [7.127, 0.427, 19.071], [3.81, 1.794, 15.14], [2.123, 7.841, 16.271], [8.638, 6.844, 16.059], [6.413, 6.202, 16.538], [7.861, 5.902, 10.169], [6.225, 3.218, 13.417], [4.975, 8.169, 13.408], [0.425, 4.644, 9.204], [7.333, 2.056, 15.558], [8.824, 1.541, 20.208], [1.955, 6.299, 11.868], [3.376, 0.274, 18.896], [0.262, 3.597, 13.411], [4.519, 1.846, 12.868], [8.158, 4.366, 16.355], [2.986, 3.859, 15.839], [3.379, 2.468, 17.638]]}, "structure_after_r2SCAN": {"cell_angstrom": [10.5, 10.5, 29.0], "elements": "O O O O O O Si O O O O O Si Si O O Si O O Si O O Si Si O O O Si O Si Si O O O O O Si O O O Si O O Si Si Si O Si Si Si Si Si O O Si Si O O O O O Si O O Si O O O O O O O Hf O Hf Hf O Hf Hf Hf O Hf O O O O O O O Hf Hf O Hf Hf O O O O Hf O O O Hf O O O O Hf O O O O O Hf O O O Hf Hf Hf O Hf O O O Hf Hf O O O O O O O O O O Hf Hf O O O Hf O O Pm O Pm O Pm Mg O O Mg O O O O Pm Pm O Pm O", "tags": "1101110100001111010000111111010101100110101000101111100111111001100000012111212122221221212121112122112121121112211121111222212211221222212111221111111111111111111", "positions_angstrom": [[9.144, 4.457, 9.717], [7.526, 8.083, 12.554], [5.738, 10.232, 6.247], [2.664, 10.291, 10.118], [1.338, 4.123, 10.772], [4.564, 1.675, 10.519], [6.43, 6.566, 7.475], [1.413, 8.803, 11.621], [1.25, 0.537, 7.36], [0.655, 1.933, 5.24], [3.642, 8.702, 6.685], [6.142, 5.999, 8.997], [7.157, 4.398, 12.888], [4.793, 6.372, 9.963], [10.061, 1.364, 9.02], [10.231, 1.586, 17.605], [0.728, 7.141, 7.876], [2.334, 2.112, 9.161], [9.621, 7.134, 5.329], [8.644, 1.46, 8.214], [10.139, 5.967, 7.634], [3.02, 0.403, 5.567], [6.119, 7.31, 12.653], [9.68, 0.84, 12.096], [3.732, 9.442, 15.363], [9.012, 2.228, 11.417], [8.226, 7.819, 10.002], [2.587, 4.823, 11.499], [0.461, 9.756, 5.134], [5.144, 9.112, 14.66], [0.999, 1.764, 8.397], [5.43, 4.146, 16.038], [2.16, 6.698, 7.224], [0.893, 6.998, 9.51], [7.196, 4.304, 11.149], [4.944, 6.432, 6.761], [1.363, 0.512, 5.744], [7.702, 2.401, 9.148], [9.018, 9.953, 11.568], [7.773, 0.113, 7.988], [3.543, 1.017, 9.534], [8.379, 9.39, 5.818], [6.373, 5.836, 13.283], [7.14, 9.61, 6.875], [4.124, 10.233, 6.624], [3.674, 7.267, 7.396], [9.679, 1.191, 13.655], [10.28, 2.947, 6.224], [0.938, 7.365, 11.207], [8.671, 8.364, 11.428], [2.002, 10.304, 11.606], [8.271, 3.267, 10.412], [6.864, 2.897, 17.946], [0.056, 8.493, 7.281], [9.87, 8.713, 5.828], [6.811, 0.599, 15.582], [0.725, 0.855, 11.578], [9.925, 7.298, 11.772], [3.866, 5.157, 10.464], [8.702, 4.497, 13.255], [5.972, 10.521, 14.264], [9.252, 5.818, 6.277], [8.962, 2.128, 6.762], [2.93, 3.973, 12.825], [6.814, 3.378, 16.37], [9.746, 4.379, 5.633], [3.961, 7.389, 8.991], [6.796, 8.162, 7.538], [7.65, 5.815, 6.683], [4.055, 0.388, 8.118], [0.745, 3.134, 7.54], [3.0, 0.166, 12.749], [5.068, 6.869, 22.13], [0.986, 2.448, 15.083], [3.672, 0.781, 16.57], [10.45, 0.874, 15.7], [5.068, 2.985, 23.603], [6.729, 7.739, 19.517], [3.318, 4.281, 23.233], [0.042, 7.972, 19.53], [1.568, 2.986, 23.605], [6.819, 9.532, 23.231], [10.318, 0.502, 21.845], [6.818, 3.031, 21.649], [5.268, 2.009, 19.989], [5.07, 8.237, 23.601], [5.068, 0.178, 23.655], [7.454, 8.803, 18.044], [3.316, 3.03, 21.648], [9.824, 5.444, 16.402], [3.318, 9.532, 23.231], [5.521, 9.511, 19.684], [6.816, 4.281, 23.233], [1.112, 0.396, 18.605], [6.659, 5.919, 18.59], [2.066, 4.34, 19.305], [3.318, 0.503, 21.841], [0.013, 9.269, 15.447], [8.566, 6.868, 22.131], [10.322, 8.282, 21.644], [4.731, 7.103, 19.99], [6.1, 8.293, 15.601], [10.318, 9.529, 23.232], [1.383, 1.9, 19.947], [3.319, 5.754, 21.844], [0.721, 5.19, 15.014], [10.041, 9.521, 18.326], [1.568, 6.867, 22.129], [0.051, 7.17, 17.454], [-0.198, 4.272, 17.814], [8.264, 10.473, 15.945], [8.568, 8.236, 23.602], [8.568, 0.178, 23.66], [6.623, 4.0, 19.632], [3.152, 5.909, 16.885], [1.712, 0.112, 16.64], [10.319, 3.029, 21.651], [9.019, 8.658, 16.684], [10.027, 3.152, 19.424], [3.35, 2.794, 19.437], [1.464, 9.473, 19.968], [5.069, 1.618, 22.13], [3.319, 8.281, 21.646], [1.568, 5.427, 23.656], [5.068, 5.427, 23.658], [3.188, 5.927, 18.923], [1.568, 1.618, 22.132], [8.569, 2.987, 23.606], [8.665, 7.3, 20.04], [4.597, 4.462, 19.35], [8.564, 5.427, 23.659], [6.817, 5.754, 21.843], [1.633, 6.852, 20.012], [6.822, 8.282, 21.645], [1.568, 8.236, 23.6], [6.82, 0.505, 21.843], [1.569, 0.177, 23.658], [3.562, 9.099, 19.729], [10.317, 4.281, 23.235], [3.058, 8.127, 18.115], [5.738, 0.49, 16.817], [8.538, 4.337, 19.905], [8.57, 1.619, 22.134], [10.316, 5.754, 21.845], [5.579, 7.078, 11.135], [6.898, 0.617, 18.927], [3.823, 1.926, 15.018], [1.982, 8.025, 16.178], [8.48, 6.948, 15.906], [6.348, 6.237, 16.365], [7.881, 5.954, 10.168], [6.23, 3.194, 13.225], [4.948, 8.188, 13.315], [0.438, 4.663, 9.224], [7.181, 2.144, 15.404], [8.672, 1.651, 19.983], [1.966, 6.317, 11.869], [3.274, 0.419, 18.719], [0.234, 3.581, 13.33], [4.457, 1.926, 12.857], [7.986, 4.476, 16.15], [2.872, 3.947, 15.689], [3.161, 2.573, 17.44]]}, "notes_on_the_results": {"known_limit": "Where our DFT code holds a lanthanide's 4f shell in the core, it uses pslibrary's PAW files with an added f projector. That projector was set by agreement with VASP, so a repeat in VASP isn't wholly independent. "}, "run_times": ["melt and quench of 2 cells with the learned potential PET-MAD, 64 runs (163 atoms): 2,687 to 6,973 s each on 4 vCPUs (AMD EPYC, Intel Xeon).", "r²SCAN relaxation in our DFT code, 128 runs (163 atoms): 160 to 1,145 s each on 16 vCPUs (AMD EPYC, Intel Xeon).", "HSE06 single point in our DFT code, 4 runs (163 atoms): 549 to 961 s each on 16 vCPUs (AMD EPYC, Intel Xeon)."]}